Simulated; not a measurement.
{"formula": "TaMn4Zn", "space_group": "F-43m", "property": "plasma frequency and Fermi velocity", "method": {"name": "r²SCAN", "program": "The DFT code and BoltzTraP2 26.3.1", "known_error": "In our tests on 28 metals, its plasma frequencies missed the measured ones by 13% in the median and were mostly too high, most of all in the magnets Fe and FeSn, at 1.7 and 2.6 times the measured."}, "notes": ["BoltzTraP2 interpolated the bands from 135 irreducible k-points. The sums over the Fermi surface are at 300 K, without spin–orbit coupling, averaged over magnetic domains. The plasma frequency is Drude's, unscreened. All electrons are taken to have one mean free path λ, which isn't calculated. Correlations that make electrons heavier are left out.", "These are the figures of the magnetic order that is given, and can change much with that order.", "The remaining notes are on the crystal's structure and ground state.", "r²SCAN can give a metal moments that are too large, or that the real one lacks, and can choose the wrong order."], "caution": "The crystal's structure or ground state is in some doubt; see the notes after the results.", "structure": {"cell": {"a": 6.84}, "sites": [["Ta", "4a", 0, 0, 0], ["Mn", "16e", 0.6236, 0.6236, 0.6236], ["Zn", "4c", 0.25, 0.25, 0.25]], "relaxed_in": "r²SCAN", "starting_structure": "a calculated one from the Alexandria database"}, "values": {"plasma_frequency_eV": 2.43, "rms_fermi_velocity_1e5_m_per_s": 2.43, "resistivity_times_mean_free_path_1e-16_ohm_m2": 21.5}, "ground_state": {"method": "r²SCAN", "program": "dft", "energy_above_hull_meV_per_atom": 152, "magnetic_order": "antiferromagnetic"}, "notes_on_the_results": {"notes": ["On their own k-mesh, these sums have 0.51 states per eV and atom at the Fermi level.", "The remaining notes are on the crystal's structure and ground state.", "In its magnetic order, a distortion strains the crystal by up to 0.7% and shifts atoms by up to 0.03 Å, which is averaged out in the structure that is given."]}, "run_times": {"this_property": ["r²SCAN single point with band energies, 3 runs (12 atoms, 490 k-points, spin-polarised): from 24 s (bands at 60 k-points) to 58 s (bands at 320 k-points) on 16 vCPUs, summing to 2.0 min.", "BoltzTraP2, band interpolation and Boltzmann transport, 2 runs (12 atoms, 14 bands): 3 s (60 irreducible k-points) and 4 s (135 irreducible k-points) on 4 vCPUs (AMD EPYC).", "Together these used 33 vCPU-minutes."]}}